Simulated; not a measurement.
{"formula": "La2Ni3CuSb4", "space_group": "P-4m2", "property": "plasma frequency and Fermi velocity", "method": {"name": "r²SCAN", "program": "The DFT code and BoltzTraP2 26.3.1", "known_error": "In our tests on 28 metals, its plasma frequencies missed the measured ones by 13% in the median and were mostly too high, most of all in the magnets Fe and FeSn, at 1.7 and 2.6 times the measured."}, "notes": ["BoltzTraP2 interpolated the bands from 660 irreducible k-points. The sums over the Fermi surface are at 300 K, without spin–orbit coupling. The plasma frequency is Drude's, unscreened. All electrons are taken to have one mean free path λ, which isn't calculated. Correlations that make electrons heavier are left out."], "values": {"plasma_frequency_eV": 3.19, "rms_fermi_velocity_1e5_m_per_s": 5.0, "resistivity_times_mean_free_path_1e-16_ohm_m2": 26.0, "lowest_plasma_frequency_eV": 2.78, "highest_plasma_frequency_eV": 3.38, "resistivity_times_mean_free_path_along_best_axis_1e-16_ohm_m2": 22.8, "resistivity_times_mean_free_path_along_worst_axis_1e-16_ohm_m2": 35.9}, "structure": {"cell": {"a": 4.523, "c": 10.036}, "sites": [["La", "2g", 0, 0.5, 0.2413], ["Ni", "1a", 0, 0, 0], ["Ni", "2g", 0, 0.5, 0.6178], ["Cu", "1b", 0.5, 0.5, 0], ["Sb", "1c", 0.5, 0.5, 0.5], ["Sb", "1d", 0, 0, 0.5], ["Sb", "2g", 0, 0.5, 0.87]], "relaxed_in": "r²SCAN", "starting_structure": "a calculated one from the Alexandria database"}, "ground_state": {"method": "r²SCAN", "program": "dft", "energy_above_hull_meV_per_atom": 8, "magnetic_order": "none"}, "notes_on_the_results": {"notes": ["The plasma frequency is 3.38 eV in the ab plane and 2.78 along c, with a root mean square of 3.19. On their own k-mesh, these sums have 0.32 states per eV and atom at the Fermi level.", "The resistivity times λ is 22.8 × 10⁻¹⁶ Ω m² in the ab plane and 35.9 along c, with a harmonic mean of 26.0."]}, "run_times": {"this_property": ["r²SCAN single point with band energies (10 atoms, 216 k-points, bands at 50 k-points): 27 s on 4 vCPUs (AMD EPYC).", "r²SCAN single point with band energies, 6 runs (10 atoms, 216 k-points): from 11 s (bands at 115 k-points) to 47 s (bands at 660 k-points) on 16 vCPUs (AMD EPYC), summing to 2.9 min.", "BoltzTraP2, band interpolation and Boltzmann transport, 4 runs (10 atoms, 6 bands): from 3 s (50 irreducible k-points) to 6 s (660 irreducible k-points) on 4 vCPUs (AMD EPYC), summing to 16 s.", "Together these used 49 vCPU-minutes."]}}